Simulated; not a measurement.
{"formula": "CuCrZrS4", "space_group": "P2", "property": "refractive index and optical absorption", "method": {"name": "r²SCAN by independent particles, moved to HSE06's gap, without excitons, local fields, phonons or spin–orbit coupling", "program": "dft", "known_error": "We have no test on magnets, and in our tests on 54 other crystals with direct gaps over 1.2 eV, it missed the refractive index measured below the gap by 3% on average."}, "notes": ["In a magnet one shift for all transitions is crude, and those within an ion's own shell, which colour many such crystals, are missing.", "HSE06 can open a false gap in a magnetic chalcogenide, pnictide or intermetallic compound of V, Cr, Fe, Co or Ni that is really a metal, or make a real gap far too wide: in one of our tests three times the measured one.", "The onsets share the error of HSE06's gap. In our tests on 44 magnetic insulators of 3d metals, HSE06 missed the measured gap, mostly an edge of absorption, by 0.7 eV on average, and was usually too wide.", "The remaining notes are on the crystal's structure and ground state.", "r²SCAN can choose the wrong magnetic order, or give one to a crystal that really has none."], "caution": "The crystal's structure or ground state is in some doubt; see the notes after the results.", "structure": {"cell": {"a": 5.971, "b": 7.225, "c": 6.11, "beta": 97.44}, "sites": [["Cu", "1a", 0, 0, 0], ["Cu", "1a", 0, 0.4538, 0], ["Cr", "1c", 0.5, 1.0709, 0], ["Cr", "1d", 0.5, 0.326, 0.5], ["Zr", "1c", 0.5, 0.557, 0], ["Zr", "1d", 0.5, 0.8336, 0.5], ["S", "2e", 0.2554, 0.83, 0.8149], ["S", "2e", 0.2544, 0.5629, 0.3113], ["S", "2e", 0.2624, 0.3065, 0.7976], ["S", "2e", 0.2696, 0.0846, 0.2959]], "relaxed_in": "r²SCAN", "starting_structure": "a calculated one from the Materials Project"}, "values": {"refractive_index_at_long_wavelengths": 3.2, "electronic_permittivity": 10.2, "refractive_index_at_589_nm": 4.04, "refractive_index_at_589_nm_by_polarisation": {"along b": 3.94, "at 45° from c": 3.97, "at 38° from a": 4.26}, "birefringence_at_long_wavelengths": 0.203, "birefringence_at_589_nm": 0.314, "abbe_number": null, "onset_of_direct_absorption_at_1_per_μm_eV": 1.66, "onset_above_band_gap_eV": 0.21, "onset_of_direct_absorption_at_10_per_μm_eV": 1.95, "direct_absorption_at_589_nm_per_μm": 22, "efficiency_of_an_ideal_solar_cell_0.5_μm_thick_by_direct_absorption_percent": 24.7}, "ground_state": {"method": "r²SCAN", "program": "dft", "energy_above_hull_meV_per_atom": 76, "magnetic_order": "antiferromagnetic"}, "notes_on_the_results": {"notes": ["Every transition is moved up by 0.64 eV, which makes the least direct gap 1.64 eV, as in HSE06. The band gap in HSE06 is 1.44 eV, and without phonons nothing is absorbed between the two.", "The transition across r²SCAN's least direct gap is weak: its Kane energy 2|p|²/m is 0.16 eV, as a mean over polarisations. The first transition at that point whose mean Kane energy is 1 eV or more lies 1.15 eV higher.", "Some polarisation reaches 1 per μm at 1.64 eV, and at 1.72 eV all of them do, a spread of 0.08 eV. The first polarisation lies at 29° from c and the last along b, 90° apart.", "Up to 9 eV, the mean ε₂, smoothed by 0.1 eV, has peaks of 11 at 2.7 eV and 8.2 at 5.1 eV.", "Light of 589 nm lies above the direct gap, so the index there is the real part of a complex one, which we haven't tested and which can change fast with the wavelength. The mean index doesn't rise from 656 nm to 486, where it is 4.13 and 3.70, so it has no Abbe number.", "Sunlight (AM1.5G) offers 31.1 mA/cm² above the band gap of 1.44 eV, of which a film 500 nm thick on a mirror, with no reflection at its front, absorbs 23.5 by direct transitions. With only the radiative loss of a perfect absorber with that gap, a film's efficiency would be 24.7%.", "The remaining notes are on the crystal's structure and ground state.", "The crystal's relaxation moved far from the starting structure.", "The crystal lies 76 meV per atom above another structure of this formula, one from the Materials Project in space group Imma.", "Without a U, the gap in r²SCAN of a compound with moments on an open d shell can be several times too narrow."]}, "run_times": {"this_property": ["HSE06 single point with band energies (28 atoms, 16 k-points, bands at 10 k-points, spin-polarised): 1.9 min on 32 vCPUs (Intel Xeon).", "r²SCAN single point with independent-particle optics (28 atoms, 80 k-points, 40-point k-mesh for the optics, 280 bands, k·p interpolation between the k-points, spin-polarised): 4.9 min on 16 vCPUs (Intel Xeon).", "r²SCAN single point with independent-particle optics (28 atoms, 80 k-points, 1 k-point for the optics, 79 empty bands, spin-polarised): 3.1 min on 16 vCPUs (Intel Xeon).", "Together these used 3.2 vCPU-hours."]}}